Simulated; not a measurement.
{"formula": "La2Ti2O7", "space_group": "Cmc2_1", "property": "phonon spectrum", "method": {"name": "harmonic phonons by finite displacements in r²SCAN", "program": "Our DFT code for the forces and phonopy 4.13 for the interpolation, with our own scripts for the force constants and sums", "known_error": "In our tests of r²SCAN, 11 of 136 crystals with a measured structure had an imaginary mode, and in 7 crystals whose lowest mode was at 20i to 73i cm⁻¹, VASP's lay within 9 cm⁻¹ of it."}, "notes": ["The force constants are from frozen waves at 6 distinct wavevectors, on a superlattice that is at least 7 Å across. One 10.5 Å across wasn't run, since it might have passed our limits on one calculation's memory, time or number of runs.", "The LO–TO splitting is from Born charges and ε∞ found by perturbation theory in our DFT code with r²SCAN.", "The optical frequencies at Γ are without the shift of the longitudinal modes.", "The zone's boundary is listed only where a wave doubles the cell.", "The dispersion's lines are in the reciprocal axes of the conventional cell, and run from Γ up to the wave that doubles the primitive cell. A point with * is interpolated, which is least sure for the lowest branches, and can make a real mode imaginary. At ζ = 0 the longitudinal modes have their shift for that direction. On a superlattice under 10 Å across, a low mode with * can be off by half or more, as one was in our test of HfVGe.", "A negative frequency is an imaginary one.", "Wavevectors q are in the reciprocal axes of the conventional cell. After ≡ comes the shortest equivalent one.", "The remaining notes are on the crystal's structure and ground state.", "A real form can lie above another if it is made at high pressure or temperature. DFT can also misrank two forms, as r²SCAN puts rutile above anatase, and hcp Co above bcc.", "In a wide-gap oxide of Ti, V, Nb, Ta, Mo or W, the gap in r²SCAN is typically 0 to 15% below the measured edge of absorption, by our tests."], "caution": "Some of these results are doubtful; see the notes after them.", "structure": {"cell": {"a": 3.908, "b": 25.593, "c": 5.582}, "sites": [["La", "4a", 0, 0.0525, 0], ["La", "4a", 0, 0.2022, 0.417], ["Ti", "4a", 0, 0.337, 0.4581], ["Ti", "4a", 0, 0.4392, 0.9973], ["O", "4a", 0, 0.0497, 0.5272], ["O", "4a", 0, 0.1535, 1], ["O", "4a", 0, 0.2805, 0.6734], ["O", "4a", 0, 0.2976, 0.1935], ["O", "4a", 0, 0.383, 0.8091], ["O", "4a", 0, 0.4077, 0.3168], ["O", "4a", 0, 0.4889, 0.7371]], "relaxed_in": "r²SCAN", "starting_structure": "a calculated one from the Materials Project"}, "values": {"has_imaginary_modes": true, "most_imaginary_frequency_cm-1": -91, "most_imaginary_at": "q = (1/2, 1/2, 0)", "highest_frequency_cm-1": 838, "optical_frequencies_at_gamma_cm-1": [48, 59, 72, 74, 75, 87, 93, 96, 113, 128, 132, 139, 141, 142, 146, 172, 173, 182, 204, 210, 210, 216, 218, 226, 240, 246, 262, 278, 281, 287, 294, 304, 325, 325, 343, 343, 344, 362, 369, 388, 395, 406, 410, 418, 432, 443, 464, 481, 487, 492, 502, 517, 534, 537, 539, 571, 609, 624, 644, 735, 774, 795, 816], "highest_longitudinal_frequency_at_gamma_cm-1": 832, "frequencies_at_zone_boundary_cm-1": {"q = (1/2, 1/2, 0)": [-91, -67, 58, 65, 85, 98, 108, 110, 111, 117, 118, 126, 141, 157, 165, 167, 172, 187, 197, 216, 219, 226, 233, 241, 246, 252, 265, 270, 284, 311, 314, 330, 335, 352, 358, 367, 368, 373, 376, 382, 399, 402, 405, 417, 420, 426, 438, 458, 467, 492, 498, 502, 505, 515, 536, 550, 565, 566, 641, 644, 645, 650, 744, 760, 805, 805], "q = (1/2, 1/2, 1/2)": [-40, -40, 59, 59, 63, 63, 106, 106, 112, 112, 114, 114, 134, 134, 175, 175, 177, 177, 211, 211, 244, 244, 255, 255, 261, 261, 266, 266, 292, 292, 319, 319, 328, 328, 351, 351, 372, 372, 386, 386, 406, 406, 430, 430, 437, 437, 459, 459, 490, 490, 493, 493, 508, 508, 529, 529, 554, 554, 634, 634, 655, 655, 764, 764, 802, 802], "q = (1, 0, 0) ≡ (0, 1, 0)": [32, 39, 43, 46, 67, 68, 81, 85, 89, 92, 93, 94, 135, 137, 144, 145, 145, 151, 172, 177, 184, 201, 210, 218, 220, 222, 226, 243, 245, 267, 276, 277, 287, 305, 308, 319, 326, 339, 343, 344, 367, 367, 388, 402, 404, 431, 433, 447, 461, 471, 475, 498, 498, 505, 515, 539, 540, 571, 610, 612, 624, 673, 774, 776, 816, 818], "q = (1, 0, 1/2) ≡ (0, 1, 1/2)": [63, 63, 78, 78, 89, 89, 103, 103, 118, 118, 124, 124, 145, 145, 146, 146, 167, 167, 188, 188, 191, 191, 222, 222, 235, 235, 240, 240, 262, 262, 297, 297, 305, 305, 320, 320, 330, 330, 343, 343, 344, 344, 380, 380, 399, 399, 429, 429, 450, 450, 498, 498, 506, 506, 524, 524, 550, 550, 601, 601, 675, 675, 742, 742, 830, 830], "q = (0, 0, 1/2)": [64, 64, 76, 76, 90, 90, 102, 102, 121, 121, 124, 124, 137, 137, 145, 145, 171, 171, 184, 184, 195, 195, 222, 222, 237, 237, 242, 242, 262, 262, 292, 292, 304, 304, 320, 320, 332, 332, 344, 344, 346, 346, 375, 375, 399, 399, 431, 431, 448, 448, 498, 498, 511, 511, 524, 524, 547, 547, 602, 602, 676, 676, 743, 743, 829, 829]}, "dispersion_cm-1": {"(ζ, 0, 0)": {"ζ = 0": [0, 0, 0, 48, 59, 72, 75, 77, 87, 93, 96, 113, 128, 139, 140, 141, 146, 158, 172, 173, 182, 204, 210, 216, 218, 226, 240, 246, 261, 278, 280, 281, 287, 304, 325, 325, 343, 343, 344, 362, 368, 388, 395, 406, 410, 418, 432, 443, 464, 481, 486, 487, 502, 506, 517, 534, 537, 571, 609, 624, 644, 707, 735, 774, 795, 816], "ζ = 1/2*": [-91, -67, 58, 65, 85, 98, 108, 110, 112, 116, 118, 125, 141, 158, 165, 166, 173, 187, 197, 215, 221, 223, 234, 241, 248, 255, 263, 268, 284, 312, 318, 328, 333, 355, 358, 363, 369, 375, 376, 381, 400, 402, 405, 417, 420, 426, 438, 459, 467, 492, 498, 503, 504, 516, 536, 550, 565, 566, 641, 643, 645, 650, 744, 760, 805, 805], "ζ = 1": [32, 39, 43, 46, 67, 68, 81, 85, 89, 92, 93, 94, 135, 137, 144, 145, 145, 151, 172, 177, 184, 201, 210, 218, 220, 222, 226, 243, 245, 267, 276, 277, 287, 305, 308, 319, 326, 339, 343, 344, 367, 367, 388, 402, 404, 431, 433, 447, 461, 471, 475, 498, 498, 505, 515, 539, 540, 571, 610, 612, 624, 673, 774, 776, 816, 818]}, "(0, ζ, 0)": {"ζ = 0": [0, 0, 0, 59, 61, 74, 75, 83, 87, 93, 96, 120, 132, 139, 141, 142, 146, 161, 173, 174, 182, 204, 209, 210, 218, 226, 229, 240, 247, 261, 278, 281, 287, 294, 306, 325, 325, 343, 344, 345, 362, 369, 395, 406, 410, 414, 432, 443, 454, 481, 487, 492, 500, 504, 517, 537, 539, 571, 609, 612, 625, 673, 774, 776, 816, 818], "ζ = 1/2*": [18, 23, 39, 50, 62, 67, 81, 84, 89, 93, 95, 109, 133, 139, 142, 143, 146, 156, 172, 176, 183, 202, 210, 214, 219, 224, 228, 242, 246, 264, 277, 279, 287, 300, 305, 323, 326, 341, 343, 345, 364, 368, 396, 398, 406, 427, 432, 445, 455, 478, 481, 495, 499, 504, 516, 539, 539, 571, 610, 612, 624, 673, 774, 776, 816, 818], "ζ = 1": [32, 39, 43, 46, 67, 68, 81, 85, 89, 92, 93, 94, 135, 137, 144, 145, 145, 151, 172, 177, 184, 201, 210, 218, 220, 222, 226, 243, 245, 267, 276, 277, 287, 305, 308, 319, 326, 339, 343, 344, 367, 367, 388, 402, 404, 431, 433, 447, 461, 471, 475, 498, 498, 505, 515, 539, 540, 571, 610, 612, 624, 673, 774, 776, 816, 818]}, "(0, 0, ζ)": {"ζ = 0": [0, 0, 0, 48, 59, 72, 74, 75, 91, 96, 101, 113, 128, 132, 141, 142, 146, 169, 172, 181, 204, 208, 209, 213, 216, 219, 226, 240, 246, 271, 278, 281, 287, 294, 304, 325, 330, 343, 343, 347, 369, 388, 395, 406, 409, 418, 422, 432, 461, 464, 481, 492, 494, 502, 517, 534, 539, 570, 602, 624, 644, 705, 735, 795, 798, 832], "ζ = 1/4*": [37, 61, 71, 73, 82, 84, 85, 88, 95, 101, 115, 126, 130, 135, 143, 144, 145, 165, 180, 181, 203, 206, 217, 223, 223, 228, 234, 237, 245, 277, 288, 288, 298, 299, 311, 314, 329, 337, 339, 346, 360, 375, 392, 395, 403, 405, 415, 433, 450, 460, 490, 495, 506, 515, 517, 530, 535, 559, 598, 623, 651, 701, 731, 769, 811, 838], "ζ = 1/2": [64, 64, 76, 76, 90, 90, 102, 102, 121, 121, 124, 124, 137, 137, 145, 145, 171, 171, 184, 184, 195, 195, 222, 222, 237, 237, 242, 242, 262, 262, 292, 292, 304, 304, 320, 320, 332, 332, 344, 344, 346, 346, 375, 375, 399, 399, 431, 431, 448, 448, 498, 498, 511, 511, 524, 524, 547, 547, 602, 602, 676, 676, 743, 743, 829, 829]}}, "density_of_states": {"bin_width_cm-1": 50, "percent_of_modes": [1, 9, 10, 7, 9, 9, 10, 9, 7, 7, 7, 2, 4, 2, 1, 2, 3], "percent_imaginary": 0.8}, "mean_frequency_cm-1": null, "zero_point_energy_meV_per_atom": null, "vibrational_entropy_J_per_K_mol_atoms": null, "isochoric_heat_capacity_J_per_K_mol_atoms": null}, "ground_state": {"method": "r²SCAN", "program": "our DFT code", "energy_above_hull_meV_per_atom": 7, "magnetic_order": "none"}, "notes_on_the_results": {"notes": ["There are imaginary modes at 2 of the 6 wavevectors that were calculated. The lowest calculated mode is 91i cm⁻¹ at q = (1/2, 1/2, 0). It has 84% of its kinetic energy on O and 15% on La. O moves furthest. So the crystal would distort at 0 K, unless zero-point motion prevents it. Heat can make such a structure stable, which harmonic phonons can't show.", "The sums over the modes don't count as values, since they need every mode to be real. With every imaginary mode, which is 0.8% of all, taken as a real one of the same size, the sums over the zone give a mean frequency of 338 cm⁻¹, a zero-point energy of 62.9 meV per atom, and at 298 K an entropy of 21.3 and a heat capacity of 19.5 J/(K·mol of atoms). The lowest gap in the spectrum runs from 571 to 597 cm⁻¹.", "The remaining notes are on the crystal's structure and ground state.", "The crystal lies 7 meV per atom above another structure of this formula, a measured one (COD 1001022) in space group P2_1."]}, "run_times": {"this_property": ["Our DFT code, r²SCAN single point (22 atoms, 120 k-points): 56 s on 4 vCPUs (AMD EPYC).", "Our DFT code, r²SCAN single point, 176 runs: from 18 s (22 atoms, 120 k-points) to 95 s (44 atoms, 60 k-points) on 16 vCPUs (AMD EPYC), summing to 2.2 h.", "Our DFT code, r²SCAN DFPT permittivity and Born charges with their ground state (22 atoms, 40 k-points, further k-points of its own for the field's response): 22 s on 16 vCPUs (AMD EPYC).", "phonopy, phonon spectrum and thermal properties from given force constants (22 atoms): 6 s on 4 vCPUs (AMD EPYC).", "phonopy, phonon density of states from given force constants (22 atoms): 3 s on 4 vCPUs (AMD EPYC).", "phonopy, phonon dispersion from given force constants (22 atoms): 2 s on 4 vCPUs (AMD EPYC).", "Together these used 35 vCPU-hours."]}}